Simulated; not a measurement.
{"formula": "RbKUF6", "space_group": "P-31c", "property": "electric field gradients and quadrupole couplings", "method": {"name": "r²SCAN+U (U = 1 eV on uranium)", "program": "dft", "known_error": "In our tests on 74 crystals, none a known magnet or with a U, 83 quadrupole couplings lay typically 10% from the measured ones, but small ones can be far off, and in four salts with nearly degenerate d orbitals Fe's Mössbauer splittings were mostly 1.6 to 3 times too large."}, "notes": ["The gradients are for atoms at rest. Vzz is the tensor's principal value of largest size. A coupling is the size of eQVzz/h, for the isotope's tabulated quadrupole moment Q (Stone, IAEA, INDC(NDS)-0833, 2021).", "Spin–orbit coupling is left out, which can move the gradients at and beside U. In our tests it moved some heavy elements' by next to nothing, and Bi's in Bi₂Se₃ by over half.", "The gradients are those of the magnetic state, whose order, uneven filling of the orbitals or slight distortion can give a site a gradient or an asymmetry that the structure's symmetry forbids. Where it makes a site's atoms differ, the largest is given. An NQR line leaves out the hyperfine field of that order, which would split it.", "The remaining notes are on the crystal's structure and ground state.", "The ground state's moments on uranium are the spins alone, without the orbital moments that spin–orbit coupling brings. The real moments on uranium, and their order, may be quite different, or they may vanish.", "In our tests on UO₂, CeO₂ and CeF₃, the gap in r²SCAN+U was about 1 to 3 eV too narrow (against the measured gaps in Chen and Kaltsoyannis, J. Phys. Chem. C 126, 11426, 2022; Lukens et al., Chemical Science, 2023; and Itoh et al., Journal of Luminescence, 2009).", "With spin–orbit coupling a gap in r²SCAN+U is usually too narrow, so it needn't be nearer the real one than the gap without.", "r²SCAN+U can choose the wrong magnetic order, or give one to a crystal that really has none."], "caution": "The crystal's structure or ground state is in some doubt; see the notes after the results.", "values": {"sites": {"Rb": {"Vzz_1e21_V_per_m2": 3.31, "asymmetry": 0.09, "isotope": "87Rb", "quadrupole_coupling_size_MHz": 10.7, "highest_NQR_line_MHz": 5.36}, "K": {"Vzz_1e21_V_per_m2": 1.69, "asymmetry": 0.17, "Vzz_axis": "along c", "isotope": "39K", "quadrupole_coupling_size_MHz": 2.47, "highest_NQR_line_MHz": 1.24}, "U": {"Vzz_1e21_V_per_m2": null}, "F": {"Vzz_1e21_V_per_m2": 1.99, "asymmetry": 0.26}}}, "structure": {"cell": {"a": 6.678, "c": 10.262}, "sites": [["Rb", "2b", 0, 0, 0], ["K", "2c", "1/3", "2/3", 0.25], ["U", "2d", "2/3", "1/3", 0.25], ["F", "12i", 0.0514, 0.3906, 0.6379]], "relaxed_in": "r²SCAN+U (U = 1 eV on uranium)", "starting_structure": "a calculated one from the Alexandria database"}, "ground_state": {"method": "r²SCAN+U", "program": "dft", "energy_above_hull_meV_per_atom": 93, "magnetic_order": "ferromagnetic", "kind_of_order_is_decided_in_this_method": false}, "notes_on_the_results": {"notes": ["In 10²¹ V/m², Vzz comes out as +26.3 (asymmetry 0.08) at U. That isn't given as a value, since the f shell may be partly filled, and this calculation can't be relied on for which of its orbitals are filled.", "The remaining notes are on the crystal's structure and ground state.", "The magnetic order is undecided, since the lowest states are too close to rank with confidence.", "An order of the f orbitals strains the crystal by up to 0.9% and shifts atoms by up to 0.03 Å, which is averaged out in the structure that is given.", "The electrons with a U may settle in several states, and this is the lowest that a search found in this cell."]}, "run_times": {"this_property": ["r²SCAN+U single point with electric field gradients (18 atoms, 108 k-points, spin-polarised): 57 s on 16 vCPUs (Intel Xeon)."]}}